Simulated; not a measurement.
{"formula": "Ba5SnCl5", "space_group": "C2/m", "property": "electric field gradients and quadrupole couplings", "method": {"name": "r²SCAN+rVV10", "program": "dft", "known_error": "In our tests on 74 crystals, 83 quadrupole couplings of various elements lay typically 10% from the measured ones, and within 25% four times in five, though small ones can be far off."}, "notes": ["The gradients are for atoms at rest. Vzz is the tensor's principal value of largest size. A coupling is the size of eQVzz/h, for the isotope's tabulated quadrupole moment Q (Stone, IAEA, INDC(NDS)-0833, 2021). A site's number counts its element's sites in the structure's order.", "Spin–orbit coupling is left out, which can move the gradients at and beside Sn. In our tests it moved some heavy elements' by next to nothing, and Bi's in Bi₂Se₃ by over half."], "caution": "Some of these results are doubtful; see the notes after them.", "structure": {"cell": {"a": 14.408, "b": 6.519, "c": 9.273, "beta": 108.41}, "sites": [["Ba", "2a", 0, 0, 0], ["Ba", "4i", 0.3318, 0, 0.1706], ["Ba", "4i", 0.3359, 0, 0.6621], ["Sn", "2b", 0, 0.5, 0], ["Cl", "2d", 0, 0.5, 0.5], ["Cl", "4i", 0.1729, 0, 0.8343], ["Cl", "4i", 0.1672, 0, 0.3395]], "relaxed_in": "r²SCAN+rVV10", "starting_structure": "a guess, made by putting other elements into a known structure and scaling its cell"}, "values": {"sites": {"Ba1": {"Vzz_1e21_V_per_m2": -21.7, "asymmetry": 0.09, "isotope": "137Ba", "quadrupole_coupling_size_MHz": 124, "highest_NQR_line_MHz": 62.1}, "Ba2": {"Vzz_1e21_V_per_m2": -9.43, "asymmetry": 0.16, "isotope": "137Ba", "quadrupole_coupling_size_MHz": 53.8, "highest_NQR_line_MHz": 27.0}, "Ba3": {"Vzz_1e21_V_per_m2": -9.34, "asymmetry": 0.36, "isotope": "137Ba", "quadrupole_coupling_size_MHz": 53.3, "highest_NQR_line_MHz": 27.2}, "Sn": {"Vzz_1e21_V_per_m2": 5.34, "asymmetry": 0.98}, "Cl1": {"Vzz_1e21_V_per_m2": -2.79, "asymmetry": 0.9, "Vzz_axis": "along b", "isotope": "35Cl", "quadrupole_coupling_size_MHz": 5.52, "highest_NQR_line_MHz": 3.11}, "Cl2": {"Vzz_1e21_V_per_m2": -1.98, "asymmetry": 0.28, "Vzz_axis": "at 60° to its shortest bond (to Ba)", "isotope": "35Cl", "quadrupole_coupling_size_MHz": 3.92, "highest_NQR_line_MHz": 1.99}, "Cl3": {"Vzz_1e21_V_per_m2": -1.17, "asymmetry": 1.0, "isotope": "35Cl", "quadrupole_coupling_size_MHz": 2.32, "highest_NQR_line_MHz": 1.34}}}, "ground_state": {"method": "r²SCAN+rVV10", "program": "dft", "energy_above_hull_meV_per_atom": 123, "magnetic_order": "none"}, "notes_on_the_results": {"notes": ["By Löwdin's projections, Cl1's p orbital along the axis of Vzz holds 1.88 electrons, and the two across it 1.81 each on average; Cl2's p orbital along the axis of Vzz holds 1.84 electrons, and the two across it 1.81 each on average; Cl3's p orbital along the axis of Vzz holds 1.84 electrons, and the two across it 1.81 each on average. These counts move charge from anions to cations, so they compare only between sites with like neighbours, and to about 0.03 electron. In our tests an imbalance of under 0.2 electron followed the gradient poorly.", "At Ba1, Ba2, Ba3 and Sn, a coarser mesh of k-points may change the gradient by up to a quarter, or by 0.04 × 10²¹ V/m² where it is small.", "Where the asymmetry is near 1, Vzz's sign and axis say little."]}, "run_times": {"this_property": ["r²SCAN+rVV10 single point with electric field gradients, 2 runs (11 atoms): 26 s (240 k-points) and 41 s (480 k-points) on 16 vCPUs (Intel Xeon).", "r²SCAN+rVV10 single point (11 atoms, 240 k-points): 31 s on 16 vCPUs (Intel Xeon).", "Together these used 26 vCPU-minutes."]}}